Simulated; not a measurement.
{"formula": "AgC2N3", "space_group": "Pnma", "property": "orbital make-up of the electronic states", "method": {"name": "r²SCAN+rVV10, with Löwdin's projections of the states", "program": "our DFT code", "known_error": "In our tests on 61 crystals, our DFT code and VASP agreed within 0.05 eV on a centre and 1 point on a share nine times in ten, but another choice of orbitals often changes a share by 10 to 60% of itself, and typically moves a centre by 0.1 eV, or by 0.3 for an early metal's d and 0.7 for a metal's p."}, "notes": ["Our DFT code projects the states on free atoms' orbitals, made orthogonal by Löwdin's method, and our own script averages over energy, so counts and shares are approximate.", "A shell's centre is the mean energy of the middle 80% of its filled states, over all its element's atoms, and its marks are the means around their 10% and 90% points. Its count includes its share of the bonds, so a formally empty shell has one too.", "What a shell has below the lowest energy that is counted, as in the 2s bands of N, O and F, is left out, so its count can be short.", "Energies are from the valence-band top, and states are counted down to −12 eV. A shell may have gaps between its marks, so its centre is a mean and needn't be a level. Weight in a distant band can pull a mark far out, and the centre too.", "The shares of the highest filled and the lowest empty state are means over any states that are degenerate with them. Those within 0.3 eV can differ, since a flatter band nearby can outweigh that state.", "The rest of the states lies in shells that aren't named, such as most elements' outer s, or in no orbital, as between the atoms. Most metals' empty p shells aren't projected on, so their neighbours' counts and shares take in part of that weight.", "The remaining notes are on the crystal's structure and ground state.", "The gap in r²SCAN+rVV10 is typically 20 to 30% too narrow, by our tests."], "caution": "The crystal's structure or ground state is in some doubt; see the notes after the results.", "values": {"filled_shells": {"Ag 4d": {"electrons_per_atom": 9.8, "centre_eV": -2.05, "lower_mark_eV": -4.1, "upper_mark_eV": -0.6}, "C 2p": {"electrons_per_atom": 2.0, "centre_eV": -4.94, "lower_mark_eV": -8.9, "upper_mark_eV": -2.1}, "N 2p": {"electrons_per_atom": 3.7, "centre_eV": -4.16, "lower_mark_eV": -8.0, "upper_mark_eV": -0.6}}, "shares_within_0.3_eV_of_the_valence_band_top_percent": {"Ag 4d": 48, "N 2p": 37, "C 2p": 2, "the rest": 13}, "shares_within_0.3_eV_of_the_conduction_band_bottom_percent": {"C 2p": 36, "N 2p": 27, "Ag 4d": 2, "the rest": 35}, "shares_of_the_highest_filled_state_percent": {"N 2p": 78, "Ag 4d": 20, "C 2p": 2, "the rest": 1}, "shares_of_the_lowest_empty_state_percent": {"C 2p": 39, "N 2p": 30, "Ag 4d": 1, "the rest": 30}}, "structure": {"cell": {"a": 16.015, "b": 3.4, "c": 6.05}, "sites": [["Ag", "4c", 0.0815, 0.25, 0.1029], ["C", "4c", 0.2754, 0.25, 0.9806], ["C", "4c", 0.4109, 0.25, 0.1092], ["N", "4c", 0.2025, 0.25, 0.9719], ["N", "4c", 0.3553, 0.25, 0.9563], ["N", "4c", 0.4675, 0.25, 0.2307]], "relaxed_in": "r²SCAN+rVV10", "starting_structure": "a calculated one from the Materials Project"}, "ground_state": {"method": "r²SCAN+rVV10", "program": "our DFT code", "energy_above_hull_meV_per_atom": 423, "magnetic_order": "none"}, "notes_on_the_results": {"notes": ["The remaining notes are on the crystal's structure and ground state.", "Another structure of this formula, one from the Materials Project in space group P3_121, lies 11 meV per atom below the crystal."]}, "run_times": {"this_property": ["Our DFT code, r²SCAN+rVV10 single point with density of states (24 atoms, 96 k-points, 576-point k-mesh for the density of states): 49 s on 16 vCPUs (Intel Xeon)."]}}